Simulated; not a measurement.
{"series": "cyclo[C(CH3)(SiH2)CHCHCHCH]* → cyclo[C(CH3)(SiH)CHCHCHCH]* + H*, on the clean faces of conductors", "what_changes": "the face", "about": "These values are gathered from the members' own records, and the series may have further members that aren't given here. A pair of members is compared in the methods that have both. The methods disagree on it if two put it in opposite orders, each by more than any stated margin, and it's otherwise too close to tell if one is within that margin. Signs are counted likewise. A percentage is null where the mean size is within the margin. Agreement between methods doesn't show that they're right.", "quantities": [{"quantity": "the reaction's energy, in eV", "methods_and_checks": ["Plane-wave PAW DFT. rev-vdW-DF2 made the structures and vibrations, from starts that learned potentials proposed, and r²SCAN+rVV10, optB88-vdW and RPBE are single points on those structures. optB88-vdW is close kin to rev-vdW-DF2, so their agreement shows little, and RPBE has no dispersion, so it binds large fragments too weakly. A star marks what is adsorbed. Each fragment is alone in its cell on a clean face, where a film that grows is crowded and rough. Energies are electronic, with no zero-point energy unless they say so. Against 9 binding energies of H, O and small molecules on Ru, Rh and Ir, derived from measurements, the mean absolute error was 0.33 eV (29% of the mean size) in rev-vdW-DF2, 0.49 (43%) in r²SCAN+rVV10, 0.33 (29%) in optB88-vdW and 0.29 (25%) in RPBE. In rev-vdW-DF2, all of them were too strong. RPBE's error is mostly that of NH₃ and two alkanes, which it binds too weakly or not at all. In rev-vdW-DF2, 7 differences between them of over 0.2 eV (0.61 on average) were 25% off, and 100% had the right sign. So rev-vdW-DF2 missed our pass mark (0.2 eV and 25%, with differences under 50% off and 85% right in sign). Trends between faces are barely tested. No measured case had a halogen, a precursor or a large ligand, or was on Mo or a compound."], "members": [{"member": "HfSi(210)", "rev-vdW-DF2": 0.05, "r²SCAN+rVV10": 0.02, "optB88-vdW": -0.01, "RPBE": -0.24}, {"member": "PtSi(011)", "rev-vdW-DF2": -0.19, "r²SCAN+rVV10": -0.28, "optB88-vdW": -0.1, "RPBE": -0.19}, {"member": "ScSi(010)", "rev-vdW-DF2": -0.1, "r²SCAN+rVV10": -0.09, "optB88-vdW": -0.07, "RPBE": -0.07}, {"member": "ZrSi₂(021)", "rev-vdW-DF2": -0.26, "r²SCAN+rVV10": -0.33, "optB88-vdW": -0.2, "RPBE": -0.32}], "agreement": {"margin": 0.05, "all methods but RPBE": {"on_each_member's_sign": {"agree": 3, "disagree": 0, "too_close_to_tell": 1}, "on_each_pair's_order": {"agree": 4, "disagree": 0, "too_close_to_tell": 2}}, "all methods": {"on_each_member's_sign": {"agree": 3, "disagree": 0, "too_close_to_tell": 1}, "on_each_pair's_order": {"agree": 2, "disagree": 1, "too_close_to_tell": 3}}, "r²SCAN+rVV10 against rev-vdW-DF2": {"on_each_member's_sign": {"agree": 3, "disagree": 0, "too_close_to_tell": 1}, "on_each_pair's_order": {"agree": 5, "disagree": 0, "too_close_to_tell": 1}, "mean_difference": -0.045, "mean_absolute_difference_as_percent_of_the_mean_size": 33.3, "mean_absolute_difference_in_changes_between_members_as_percent_of_their_mean_size": 33.3}, "optB88-vdW against rev-vdW-DF2": {"on_each_member's_sign": {"agree": 3, "disagree": 0, "too_close_to_tell": 1}, "on_each_pair's_order": {"agree": 5, "disagree": 0, "too_close_to_tell": 1}, "mean_difference": 0.03, "mean_absolute_difference_as_percent_of_the_mean_size": 40.0, "mean_absolute_difference_in_changes_between_members_as_percent_of_their_mean_size": 47.1}, "RPBE against rev-vdW-DF2": {"on_each_member's_sign": {"agree": 3, "disagree": 0, "too_close_to_tell": 1}, "on_each_pair's_order": {"agree": 4, "disagree": 1, "too_close_to_tell": 1}, "mean_difference": -0.08, "mean_absolute_difference_as_percent_of_the_mean_size": 63.3, "mean_absolute_difference_in_changes_between_members_as_percent_of_their_mean_size": 100.0}}}, {"quantity": "the barrier, as the rise from the reactants to the highest of them, the top and the products, in eV", "methods_and_checks": ["Plane-wave PAW DFT. rev-vdW-DF2 made the structures and vibrations, from starts that learned potentials proposed, and r²SCAN+rVV10, optB88-vdW and RPBE are single points on those structures. optB88-vdW is close kin to rev-vdW-DF2, so their agreement shows little, and RPBE has no dispersion, so it binds large fragments too weakly. A star marks what is adsorbed. Each fragment is alone in its cell on a clean face, where a film that grows is crowded and rough. Energies are electronic, with no zero-point energy unless they say so. Against 15 barriers of small molecules on Ru, Rh, Ir and NiAl, derived from measurements (three are those of functionals that match molecular beams, one of them RPBE), the mean absolute error was 0.41 eV (46% of the mean size) in rev-vdW-DF2, 0.50 (55%) in r²SCAN+rVV10, 0.35 (39%) in optB88-vdW and 0.16 (18%) in RPBE. On average rev-vdW-DF2 put the 7 from the gas 0.56 eV (77%) too low, the 5 splittings on the surface 0.29 eV (31%) too low and the 3 recombinations 0.28 eV (22%) too high. In rev-vdW-DF2, 29 differences between them of over 0.2 eV (0.87 on average) were 58% off, and 86% had the right sign. So rev-vdW-DF2 missed our pass mark (0.2 eV and 25%, with differences under 50% off and 85% right in sign). RPBE met it. Trends between faces are barely tested. No measured case had a halogen, a precursor or a large ligand, or was on Mo or a silicide."], "members": [{"member": "HfSi(210)", "rev-vdW-DF2": 0.41, "r²SCAN+rVV10": 0.38, "optB88-vdW": 0.38, "RPBE": 0.09}, {"member": "PtSi(011)", "note": "On a rigid slab the saddle has no imaginary mode, so its lowest one is left out of the rates.", "rev-vdW-DF2": 0.71, "r²SCAN+rVV10": 0.68, "optB88-vdW": 0.77, "RPBE": 0.72}, {"member": "ScSi(010)", "rev-vdW-DF2": 0.54, "r²SCAN+rVV10": 0.59, "optB88-vdW": 0.61, "RPBE": 0.63}, {"member": "ZrSi₂(021)", "rev-vdW-DF2": 0.54, "r²SCAN+rVV10": 0.7, "optB88-vdW": 0.54, "RPBE": 0.17}], "agreement": {"margin": 0.05, "all methods but RPBE": {"on_each_member's_sign": {"agree": 4, "disagree": 0}, "on_each_pair's_order": {"agree": 4, "disagree": 1, "too_close_to_tell": 1}}, "all methods": {"on_each_member's_sign": {"agree": 4, "disagree": 0}, "on_each_pair's_order": {"agree": 4, "disagree": 1, "too_close_to_tell": 1}}, "r²SCAN+rVV10 against rev-vdW-DF2": {"on_each_member's_sign": {"agree": 4, "disagree": 0}, "on_each_pair's_order": {"agree": 4, "disagree": 0, "too_close_to_tell": 2}, "mean_difference": 0.0375, "mean_absolute_difference_as_percent_of_the_mean_size": 12.3, "mean_absolute_difference_in_changes_between_members_as_percent_of_their_mean_size": 72.2}, "optB88-vdW against rev-vdW-DF2": {"on_each_member's_sign": {"agree": 4, "disagree": 0}, "on_each_pair's_order": {"agree": 5, "disagree": 0, "too_close_to_tell": 1}, "mean_difference": 0.025, "mean_absolute_difference_as_percent_of_the_mean_size": 7.3, "mean_absolute_difference_in_changes_between_members_as_percent_of_their_mean_size": 40.0}, "RPBE against rev-vdW-DF2": {"on_each_member's_sign": {"agree": 4, "disagree": 0}, "on_each_pair's_order": {"agree": 5, "disagree": 0, "too_close_to_tell": 1}, "mean_difference": -0.147, "mean_absolute_difference_as_percent_of_the_mean_size": 35.9, "mean_absolute_difference_in_changes_between_members_as_percent_of_their_mean_size": 190.0}}}]}